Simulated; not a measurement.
{"series": "Al0.67Sc0.33N with n Lu on cation sites, in a cell of 48 formula units, stress-free", "what_changes": "the number n", "about": "These values are gathered from the members' own records, and the series may have further members that aren't given here. A pair of members is compared in the methods that have both. The methods disagree on it if two put it in opposite orders, each by more than any stated margin, and it's otherwise too close to tell if one is within that margin. Signs are counted likewise. A percentage is null where the mean size is within the margin. Agreement between methods doesn't show that they're right.", "quantities": [{"quantity": "the rock salt phase's energy over the wurtzite phase's, in meV per formula unit", "methods_and_checks": ["DFT, from structures that the learned potential PET-MAD proposed. Each semilocal functional has its own relaxations, and any other method is a single point on those of r²SCAN+rVV10. Rock salt's cations are always quasi-random. The nearest checks against measurements follow, for r²SCAN+rVV10. The dopant's share past which rock salt is lower than wurtzite, against where it first appears in films: 33% off on 4 values (mark 25%). This missed our marks. It's 49% against 35 to 40% in AlScN, 37% against 58% in ZnMgO, and 19% against 30% in AlCrN."], "members": [{"member": "n = 0 (Al32Sc16N48)", "r²SCAN+rVV10": 101.9, "r²SCAN": 147.4, "PBEsol": 26.4, "LDA": 3.3, "HSE06": 109.0}, {"member": "n = 1 (Al31Sc16LuN48)", "r²SCAN+rVV10": 102.5, "r²SCAN": 148.0, "PBEsol": 29.5, "LDA": 7.1, "HSE06": 112.4}, {"member": "n = 2 (Al30Sc16Lu2N48)", "r²SCAN+rVV10": 112.5, "r²SCAN": 158.5, "PBEsol": 39.0, "LDA": 17.1, "HSE06": 124.8}, {"member": "n = 4 (Al28Sc16Lu4N48)", "r²SCAN+rVV10": 97.0, "r²SCAN": 143.6, "PBEsol": 28.3, "LDA": 6.2, "HSE06": 114.3}, {"member": "n = 6 (Al26Sc16Lu6N48)", "r²SCAN+rVV10": 94.9, "r²SCAN": 141.3, "PBEsol": 29.3, "LDA": 7.9, "HSE06": 117.7}, {"member": "n = 8 (Al24Sc16Lu8N48)", "r²SCAN+rVV10": 51.9, "r²SCAN": 99.4, "PBEsol": -7.3, "LDA": -29.8, "HSE06": 79.3}], "agreement": {"margin": 2.0, "all methods": {"on_each_member's_sign": {"agree": 5, "disagree": 1}, "on_each_pair's_order": {"agree": 9, "disagree": 4, "too_close_to_tell": 2}}, "r²SCAN against r²SCAN+rVV10": {"on_each_member's_sign": {"agree": 6, "disagree": 0}, "on_each_pair's_order": {"agree": 14, "disagree": 0, "too_close_to_tell": 1}, "mean_difference": 46.2, "mean_absolute_difference_as_percent_of_the_mean_size": 49.5, "mean_absolute_difference_in_changes_between_members_as_percent_of_their_mean_size": 4.1}, "PBEsol against r²SCAN+rVV10": {"on_each_member's_sign": {"agree": 5, "disagree": 1}, "on_each_pair's_order": {"agree": 9, "disagree": 1, "too_close_to_tell": 5}, "mean_difference": -69.2, "mean_absolute_difference_as_percent_of_the_mean_size": 74.1, "mean_absolute_difference_in_changes_between_members_as_percent_of_their_mean_size": 33.1}, "LDA against r²SCAN+rVV10": {"on_each_member's_sign": {"agree": 5, "disagree": 1}, "on_each_pair's_order": {"agree": 9, "disagree": 2, "too_close_to_tell": 4}, "mean_difference": -91.5, "mean_absolute_difference_as_percent_of_the_mean_size": 97.9, "mean_absolute_difference_in_changes_between_members_as_percent_of_their_mean_size": 34.6}, "HSE06 against r²SCAN+rVV10": {"on_each_member's_sign": {"agree": 6, "disagree": 0}, "on_each_pair's_order": {"agree": 9, "disagree": 4, "too_close_to_tell": 2}, "mean_difference": 16.1, "mean_absolute_difference_as_percent_of_the_mean_size": 17.3, "mean_absolute_difference_in_changes_between_members_as_percent_of_their_mean_size": 43.9}}}, {"quantity": "the wurtzite phase's gap, in eV", "methods_and_checks": ["DFT, from structures that the learned potential PET-MAD proposed. Each semilocal functional has its own relaxations, and any other method is a single point on those of r²SCAN+rVV10. The gap counts a defect's level. The nearest checks against measurements follow. The HSE06 gap, against AlScN, AlBN, AlYN and ZnMgO films: 12% off on 13 values (mark 10%); the changes are 39% off; 7 of 8 go the right way. This missed our marks."], "members": [{"member": "n = 0 (Al32Sc16N48)", "r²SCAN+rVV10": 3.7, "r²SCAN": 3.75, "PBEsol": 3.19, "LDA": 3.14, "HSE06": 4.58}, {"member": "n = 1 (Al31Sc16LuN48)", "r²SCAN+rVV10": 3.74, "r²SCAN": 3.78, "PBEsol": 3.24, "LDA": 3.19, "HSE06": 4.59}, {"member": "n = 2 (Al30Sc16Lu2N48)", "r²SCAN+rVV10": 3.68, "r²SCAN": 3.72, "PBEsol": 3.18, "LDA": 3.11, "HSE06": 4.54}, {"member": "n = 4 (Al28Sc16Lu4N48)", "r²SCAN+rVV10": 3.59, "r²SCAN": 3.63, "PBEsol": 3.11, "LDA": 3.07, "HSE06": 4.43}, {"member": "n = 6 (Al26Sc16Lu6N48)", "r²SCAN+rVV10": 3.42, "r²SCAN": 3.49, "PBEsol": 2.89, "LDA": 2.74, "HSE06": 4.27}, {"member": "n = 8 (Al24Sc16Lu8N48)", "r²SCAN+rVV10": 3.23, "r²SCAN": 3.32, "PBEsol": 2.63, "LDA": 2.4, "HSE06": 4.07}], "agreement": {"margin": 0.03, "all methods": {"on_each_member's_sign": {"agree": 6, "disagree": 0}, "on_each_pair's_order": {"agree": 13, "disagree": 0, "too_close_to_tell": 2}}, "r²SCAN against r²SCAN+rVV10": {"on_each_member's_sign": {"agree": 6, "disagree": 0}, "on_each_pair's_order": {"agree": 13, "disagree": 0, "too_close_to_tell": 2}, "mean_difference": 0.055, "mean_absolute_difference_as_percent_of_the_mean_size": 1.5, "mean_absolute_difference_in_changes_between_members_as_percent_of_their_mean_size": 10.1}, "PBEsol against r²SCAN+rVV10": {"on_each_member's_sign": {"agree": 6, "disagree": 0}, "on_each_pair's_order": {"agree": 14, "disagree": 0, "too_close_to_tell": 1}, "mean_difference": -0.52, "mean_absolute_difference_as_percent_of_the_mean_size": 14.6, "mean_absolute_difference_in_changes_between_members_as_percent_of_their_mean_size": 20.1}, "LDA against r²SCAN+rVV10": {"on_each_member's_sign": {"agree": 6, "disagree": 0}, "on_each_pair's_order": {"agree": 14, "disagree": 0, "too_close_to_tell": 1}, "mean_difference": -0.618, "mean_absolute_difference_as_percent_of_the_mean_size": 17.4, "mean_absolute_difference_in_changes_between_members_as_percent_of_their_mean_size": 56.0}, "HSE06 against r²SCAN+rVV10": {"on_each_member's_sign": {"agree": 6, "disagree": 0}, "on_each_pair's_order": {"agree": 13, "disagree": 0, "too_close_to_tell": 2}, "mean_difference": 0.853, "mean_absolute_difference_as_percent_of_the_mean_size": 24.0, "mean_absolute_difference_in_changes_between_members_as_percent_of_their_mean_size": 7.5}}}, {"quantity": "the barrier to uniform reversal by the layered hexagonal structure, in meV per formula unit", "methods_and_checks": ["DFT, from structures that the learned potential PET-MAD proposed. Each semilocal functional has its own relaxations, and any other method is a single point on those of r²SCAN+rVV10. A barrier is its top over the starting state, so it leaves out the larger climb from any lower structure on the way. Barriers have no measured values. The nearest checks against measurements follow, for r²SCAN+rVV10. The steepest slope of a uniform reversal's energy against its polarisation, in stress-free cells, against alloy films' coercive fields: 4.0 times as large on 9 values (mark 50%). This missed our marks. In clamped AlScN it's 6 times. Films switch by nuclei and moving walls. That slope's relative changes, against those of coercive fields: the changes are 39% off; 12 of 14 go the right way. This met our marks."], "members": [{"member": "n = 0 (Al32Sc16N48)", "r²SCAN+rVV10": 81.8, "r²SCAN": 91.2, "PBEsol": 52.7, "LDA": 46.0, "HSE06": 80.3}, {"member": "n = 1 (Al31Sc16LuN48)", "r²SCAN+rVV10": 80.2, "r²SCAN": 89.3, "PBEsol": 52.5, "LDA": 46.3, "HSE06": 79.7}, {"member": "n = 2 (Al30Sc16Lu2N48)", "r²SCAN+rVV10": 79.8, "r²SCAN": 89.3, "PBEsol": 50.5, "LDA": 43.9, "HSE06": 79.6}, {"member": "n = 4 (Al28Sc16Lu4N48)", "r²SCAN+rVV10": 73.9, "r²SCAN": 83.7, "PBEsol": 45.5, "LDA": 38.5, "HSE06": 75.0}, {"member": "n = 6 (Al26Sc16Lu6N48)", "r²SCAN+rVV10": 70.7, "r²SCAN": 80.3, "PBEsol": 41.7, "LDA": 34.9, "HSE06": 72.9}, {"member": "n = 8 (Al24Sc16Lu8N48)", "r²SCAN+rVV10": 65.0, "r²SCAN": 74.5, "PBEsol": 36.6, "LDA": 30.4, "HSE06": 67.0}], "agreement": {"margin": 2.0, "all methods": {"on_each_member's_sign": {"agree": 6, "disagree": 0}, "on_each_pair's_order": {"agree": 12, "disagree": 0, "too_close_to_tell": 3}}, "r²SCAN against r²SCAN+rVV10": {"on_each_member's_sign": {"agree": 6, "disagree": 0}, "on_each_pair's_order": {"agree": 12, "disagree": 0, "too_close_to_tell": 3}, "mean_difference": 9.48, "mean_absolute_difference_as_percent_of_the_mean_size": 12.6, "mean_absolute_difference_in_changes_between_members_as_percent_of_their_mean_size": 3.5}, "PBEsol against r²SCAN+rVV10": {"on_each_member's_sign": {"agree": 6, "disagree": 0}, "on_each_pair's_order": {"agree": 12, "disagree": 0, "too_close_to_tell": 3}, "mean_difference": -28.7, "mean_absolute_difference_as_percent_of_the_mean_size": 38.1, "mean_absolute_difference_in_changes_between_members_as_percent_of_their_mean_size": 9.0}, "LDA against r²SCAN+rVV10": {"on_each_member's_sign": {"agree": 6, "disagree": 0}, "on_each_pair's_order": {"agree": 12, "disagree": 0, "too_close_to_tell": 3}, "mean_difference": -35.2, "mean_absolute_difference_as_percent_of_the_mean_size": 46.8, "mean_absolute_difference_in_changes_between_members_as_percent_of_their_mean_size": 11.8}, "HSE06 against r²SCAN+rVV10": {"on_each_member's_sign": {"agree": 6, "disagree": 0}, "on_each_pair's_order": {"agree": 12, "disagree": 0, "too_close_to_tell": 3}, "mean_difference": 0.517, "mean_absolute_difference_as_percent_of_the_mean_size": 1.7, "mean_absolute_difference_in_changes_between_members_as_percent_of_their_mean_size": 23.1}}}, {"quantity": "the barrier on the lowest free path found, in meV per formula unit", "methods_and_checks": ["DFT, from structures that the learned potential PET-MAD proposed. Each semilocal functional has its own relaxations, and any other method is a single point on those of r²SCAN+rVV10. A barrier is its top over the starting state, so it leaves out the larger climb from any lower structure on the way. On a free path the rows of atoms needn't reverse in step, so its barrier depends on the cell's size. The main method is r²SCAN+rVV10. The other methods have only the saddle that is highest in the main one. Barriers have no measured values. The nearest checks against measurements follow, for r²SCAN+rVV10. The steepest slope of a uniform reversal's energy against its polarisation, in stress-free cells, against alloy films' coercive fields: 4.0 times as large on 9 values (mark 50%). This missed our marks. In clamped AlScN it's 6 times. Films switch by nuclei and moving walls. That slope's relative changes, against those of coercive fields: the changes are 39% off; 12 of 14 go the right way. This met our marks."], "members": [{"member": "n = 0 (Al32Sc16N48)", "r²SCAN+rVV10": 60.0, "r²SCAN": 58.1, "PBEsol": 56.9, "HSE06": 56.9}, {"member": "n = 1 (Al31Sc16LuN48)", "note": "Its own record lists a doubt. In LDA no saddle was found near the free path's top, so it has no value there.", "r²SCAN+rVV10": 64.8, "r²SCAN": 61.9, "HSE06": 60.2}, {"member": "n = 2 (Al30Sc16Lu2N48)", "note": "Its own record lists a doubt. In LDA no saddle was found near the free path's top, so it has no value there.", "r²SCAN+rVV10": 62.3, "r²SCAN": 60.0, "HSE06": 59.4}, {"member": "n = 4 (Al28Sc16Lu4N48)", "note": "Its own record lists a doubt. In PBEsol and LDA no saddle was found near the free path's top, so it has no value there.", "r²SCAN+rVV10": 60.6, "r²SCAN": 61.9, "HSE06": 59.1}, {"member": "n = 6 (Al26Sc16Lu6N48)", "note": "Its own record lists a doubt. In PBEsol and LDA no saddle was found near the free path's top, so it has no value there.", "r²SCAN+rVV10": 51.5, "r²SCAN": 54.0, "HSE06": 51.2}, {"member": "n = 8 (Al24Sc16Lu8N48)", "note": "Its own record lists a doubt. In LDA no saddle was found near the free path's top, so it has no value there.", "r²SCAN+rVV10": 43.1, "r²SCAN": 45.8, "PBEsol": 26.1, "HSE06": 42.1}]}, {"quantity": "the polarisation that reverses by the layered hexagonal structure, in μC/cm²", "methods_and_checks": ["DFT, from structures that the learned potential PET-MAD proposed. Each semilocal functional has its own relaxations, and any other method is a single point on those of r²SCAN+rVV10. The nearest checks against measurements follow, for r²SCAN+rVV10. The polarisation, against the remanent one of AlScN, AlBN, AlYN, AlGdN, GaScN and ZnMgO films: 7% off on 15 values (mark 10%); the changes are 37% off; 6 of 6 go the right way. This met our marks."], "members": [{"member": "n = 0 (Al32Sc16N48)", "r²SCAN+rVV10": 110.5, "r²SCAN": 111.3, "PBEsol": 108.4, "LDA": 108.6}, {"member": "n = 1 (Al31Sc16LuN48)", "r²SCAN+rVV10": 108.8, "r²SCAN": 109.7, "PBEsol": 106.6, "LDA": 106.6}, {"member": "n = 2 (Al30Sc16Lu2N48)", "r²SCAN+rVV10": 105.9, "r²SCAN": 107.0, "PBEsol": 103.5, "LDA": 103.2}, {"member": "n = 4 (Al28Sc16Lu4N48)", "r²SCAN+rVV10": 101.8, "r²SCAN": 103.2, "PBEsol": 99.1, "LDA": 98.2}, {"member": "n = 6 (Al26Sc16Lu6N48)", "r²SCAN+rVV10": 94.4, "r²SCAN": 96.3, "PBEsol": 90.8, "LDA": 88.6}, {"member": "n = 8 (Al24Sc16Lu8N48)", "r²SCAN+rVV10": 89.5, "r²SCAN": 91.8, "PBEsol": 84.2, "LDA": 80.0}], "agreement": {"margin": 0.3, "all methods": {"on_each_member's_sign": {"agree": 6, "disagree": 0}, "on_each_pair's_order": {"agree": 15, "disagree": 0}}, "r²SCAN against r²SCAN+rVV10": {"on_each_member's_sign": {"agree": 6, "disagree": 0}, "on_each_pair's_order": {"agree": 15, "disagree": 0}, "mean_difference": 1.4, "mean_absolute_difference_as_percent_of_the_mean_size": 1.4, "mean_absolute_difference_in_changes_between_members_as_percent_of_their_mean_size": 7.1}, "PBEsol against r²SCAN+rVV10": {"on_each_member's_sign": {"agree": 6, "disagree": 0}, "on_each_pair's_order": {"agree": 15, "disagree": 0}, "mean_difference": -3.05, "mean_absolute_difference_as_percent_of_the_mean_size": 3.0, "mean_absolute_difference_in_changes_between_members_as_percent_of_their_mean_size": 13.5}, "LDA against r²SCAN+rVV10": {"on_each_member's_sign": {"agree": 6, "disagree": 0}, "on_each_pair's_order": {"agree": 15, "disagree": 0}, "mean_difference": -4.28, "mean_absolute_difference_as_percent_of_the_mean_size": 4.2, "mean_absolute_difference_in_changes_between_members_as_percent_of_their_mean_size": 32.6}}}]}